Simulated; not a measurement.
{"formula": "Fe11O12", "space_group": "P-1", "property": "dielectric response", "method": {"name": "r²SCAN+U (U = 2.5 eV on Fe) finite displacements for the vibrations and the Born charges, by forces and Berry phases, and HSE06 perturbation theory for the electronic permittivity, at 0 K, in its magnetic order", "program": "dft", "known_error": "In our tests of this method on magnetic insulators in which HSE06 gave a value, most of them with a U, the electronic permittivity was typically 5% from the measured one (12 crystals, whose mean errors reached 10%), and the static one typically 7% (15, many measured at room temperature, whose mean errors reached 21%)."}, "notes": ["Perturbation theory here doesn't take r²SCAN with spin, so the electronic permittivity is HSE06's, on the same structure.", "The indices and the reflectance, at normal incidence, hold well below the gap and above the vibrations, and the polarisability is by Clausius and Mossotti's relation. A single permittivity is a mean over directions, and the single index and the reflectance follow from the mean electronic permittivity. The principal indices are listed lowest first, and the birefringence is their spread.", "Tensors have x along a and y in the plane of a and b, and a Born tensor is that of the atom at its site's listed position, with a row for each direction of the field. An element's sites are numbered in the structure's order.", "The listed frequencies are harmonic, at Γ and transverse, with each degenerate set given once. Stability away from Γ wasn't calculated.", "The remaining notes are on the crystal's structure and ground state.", "In our tests on oxides, the gap in r²SCAN with a U missed measured ones by 0.5 eV on average, and was about as often too wide as too narrow.", "r²SCAN+U can choose the wrong magnetic order, or give one to a crystal that really has none."], "caution": "Some of these results are doubtful; see the notes after them.", "structure": {"cell": {"a": 6.153, "b": 6.776, "c": 6.714, "alpha": 72.2, "beta": 63.88, "gamma": 76.33}, "sites": [["Fe", "1a", 0, 0, 0], ["Fe", "2i", 0.0908, 0.3165, 0.1711], ["Fe", "2i", 0.1719, 0.6724, 0.3316], ["Fe", "2i", 0.2678, 0.9974, 0.4784], ["Fe", "2i", 0.3375, 0.3247, 0.6823], ["Fe", "2i", 0.4074, 0.6807, 0.8423], ["O", "2i", 0.0568, 0.6566, 0.0777], ["O", "2i", 0.0848, 0.9947, 0.2646], ["O", "2i", 0.2276, 0.3453, 0.4137], ["O", "2i", 0.2946, 0.6639, 0.5949], ["O", "2i", 0.3824, 0.9866, 0.7466], ["O", "2i", 0.4549, 0.358, 0.9158]], "relaxed_in": "r²SCAN+U (U = 2.5 eV on Fe)", "starting_structure": "a calculated one from the Materials Project"}, "values": {"static_permittivity": 17.7, "electronic_permittivity": 5.72, "ionic_permittivity": 12.0, "refractive_index": 2.39, "principal_refractive_indices": [2.255, 2.413, 2.499], "birefringence": 0.244, "reflectance_below_the_gap": 0.168, "electronic_polarisability_Å3_per_formula_unit": 34.7, "static_permittivity_tensor": [[16.7, -2.2, 0.8], [-2.2, 15.8, -0.3], [0.8, -0.3, 20.5]], "electronic_permittivity_tensor": [[5.38, -0.35, 0.13], [-0.35, 5.54, 0.04], [0.13, 0.04, 6.22]], "born_charges_e": [{"site": "Fe1", "mean": 1.94, "tensor": [[1.85, 0.33, 0.45], [0.29, 1.46, 0.04], [0.56, 0.01, 2.52]]}, {"site": "Fe2", "mean": 2.35, "tensor": [[2.43, 0.12, -0.01], [0.13, 2.66, -0.42], [-0.03, -0.44, 1.95]]}, {"site": "Fe3", "mean": 2.22, "tensor": [[2.17, -0.28, 0.07], [-0.23, 2.8, -0.04], [0.1, -0.02, 1.7]]}, {"site": "Fe4", "mean": 2.06, "tensor": [[2.32, 0.08, -0.51], [-0.01, 1.81, 0.1], [-0.45, 0.24, 2.06]]}, {"site": "Fe5", "mean": 2.41, "tensor": [[2.3, 0.27, 0.24], [0.33, 2.29, 0.21], [0.29, 0.13, 2.64]]}, {"site": "Fe6", "mean": 3.95, "tensor": [[3.68, -0.5, 0.19], [-0.52, 3.83, -0.22], [0.18, -0.24, 4.35]]}, {"site": "O1", "mean": -2.27, "tensor": [[-2.41, 0.06, 0.08], [-0.1, -2.28, 0.18], [-0.09, 0.06, -2.13]]}, {"site": "O2", "mean": -2.26, "tensor": [[-2.17, -0.07, -0.3], [-0.01, -2.47, 0.12], [-0.3, -0.02, -2.15]]}, {"site": "O3", "mean": -2.51, "tensor": [[-2.39, 0.17, 0.23], [0.15, -2.52, -0.12], [0.19, -0.05, -2.6]]}, {"site": "O4", "mean": -2.4, "tensor": [[-2.31, -0.02, -0.26], [-0.15, -2.3, -0.12], [-0.36, 0.04, -2.61]]}, {"site": "O5", "mean": -2.15, "tensor": [[-1.99, -0.14, 0.44], [0.17, -2.33, 0.21], [0.29, 0.25, -2.14]]}, {"site": "O6", "mean": -2.37, "tensor": [[-2.56, 0.13, -0.39], [0.1, -2.23, 0.09], [-0.11, 0.05, -2.33]]}], "infrared_active_frequencies_cm-1": [116, 126, 141, 151, 164, 165, 170, 171, 191, 215, 220, 244, 262, 278, 285, 295, 303, 315, 327, 334, 341, 352, 368, 382, 386, 396, 414, 426, 482, 490, 502, 504, 528], "permittivity_that_each_adds": [0.24, 0.41, 0.05, 0.15, 0.05, 0.07, 0.13, 0.09, 0.08, 0.03, 0.03, 0.08, 1.33, 0.44, 1.09, 1.81, 0.6, 0.4, 0.55, 0.79, 0.68, 0.55, 0.47, 0.9, 0.4, 0.03, 0.28, 0.09, 0.02, 0.02, 0.01, 0.01, 0.06], "other_optical_frequencies_cm-1": [126, 136, 141, 154, 162, 164, 173, 176, 185, 190, 229, 253, 272, 278, 288, 292, 303, 306, 327, 337, 359, 368, 379, 404, 407, 422, 429, 454, 459, 476, 512, 529, 542], "highest_polar_longitudinal_frequency_cm-1": 607}, "ground_state": {"method": "r²SCAN+U", "program": "dft", "energy_above_hull_meV_per_atom": 40, "magnetic_order": "antiferromagnetic"}, "notes_on_the_results": {"notes": ["Of the 12.0 that the ions add to the mean permittivity, 1.81 comes from the vibration at 295 cm⁻¹ (kinetic energy 65% O and 35% Fe), 1.33 from that at 262 cm⁻¹ (51% Fe and 49% O) and 1.09 from that at 285 cm⁻¹ (52% Fe and 48% O). The lowest vibration that adds 0.1 or more is at 116 cm⁻¹ (90% Fe), and adds 0.24. The polar vibrations' mean frequency, weighted by what each adds and taken over inverse squares, is 259 cm⁻¹.", "The lowest optical vibration's kinetic energy is 90% Fe, and the highest one's 97% O.", "Where the gap without exact exchange is narrow or closed, as it is here, HSE06's electronic permittivity can be far off.", "The structure's symmetry forbids piezoelectricity.", "A comparison in PBEsol, with a U of 3.5 eV on Fe, on the crystal relaxed again, gave no result. One of its runs stopped before its end. That relaxation, and any run in PBEsol with phonons or Berry phases, count in this record's times, but not in its values.", "The remaining notes are on the crystal's structure and ground state.", "The lowest calculated mixture of competing phases rests on the fitted energy of Fe, with which that metal's compounds are usually off by 0.1 eV for each of its atoms, and seldom by over 0.3. Alloys and other metal-rich compounds of Fe are left out in r²SCAN+U, and one of them might lower the mixture."]}, "run_times": {"this_property": ["r²SCAN+U finite-difference Γ-point phonons with their ground state (46 atoms, 48 k-points, spin-polarised): 2.6 h on 16 vCPUs (AMD EPYC).", "r²SCAN+U single point with Berry-phase polarisation, 70 runs (46 atoms, 108 k-points, spin-polarised): 2.5 to 10 min each on 16 vCPUs, summing to 6.4 h.", "HSE06 single point (46 atoms, 18 k-points, spin-polarised): 82 min on 16 vCPUs (AMD EPYC).", "HSE06 DFPT permittivity and Born charges with their ground state (46 atoms, 18 k-points, further k-points of its own for the field's response, spin-polarised): 50 min on 32 vCPUs (AMD EPYC).", "PBEsol+U single point, 3 runs (46 atoms, spin-polarised): from 23 s (24 k-points) to 35 s (100 k-points) on 16 vCPUs, summing to 81 s.", "PBEsol+U search for the lowest filling of the orbitals (46 atoms, 9 k-points, spin-polarised, light settings): 2.2 min on 16 vCPUs (Intel Xeon).", "PBEsol+U relaxation (46 atoms, 24 k-points, spin-polarised, 7 steps): 47 s on 16 vCPUs (Intel Xeon).", "PBEsol+U single point with band energies, 2 runs (46 atoms, 100 k-points, spin-polarised): 1.8 min (bands at 114 k-points) and 1.9 min (bands at 60 k-points) on 16 vCPUs (Intel Xeon).", "PBEsol+U DFPT Γ-point phonons, permittivity and Born charges with their ground state, unfinished (46 atoms, 60 k-points, spin-polarised): 2.9 h on 32 vCPUs (Intel Xeon).", "Together these used 288 vCPU-hours."]}}